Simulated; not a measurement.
{"formula": "CaZr(PO4)2", "space_group": "Pnma", "property": "orbital make-up of the electronic states", "method": {"name": "r²SCAN, with Löwdin's projections of the states", "program": "our DFT code", "known_error": "In our tests on 61 crystals, our DFT code and VASP agreed within 0.05 eV on a centre and 1 point on a share nine times in ten, but another choice of orbitals often changes a share by 10 to 60% of itself, and typically moves a centre by 0.1 eV, or by 0.3 for an early metal's d and 0.7 for a metal's p."}, "notes": ["Our DFT code projects the states on free atoms' orbitals, made orthogonal by Löwdin's method, and our own script averages over energy, so counts and shares are approximate.", "A shell's centre is the mean energy of the middle 80% of its filled states, over all its element's atoms, and its marks are the means around their 10% and 90% points. Its count includes its share of the bonds, so a formally empty shell has one too.", "What a shell has below the lowest energy that is counted, as in the 2s bands of N, O and F, is left out, so its count can be short.", "Energies are from the valence-band top, and states are counted down to −12 eV. A shell may have gaps between its marks, so its centre is a mean and needn't be a level. Weight in a distant band can pull a mark far out, and the centre too.", "The shares of the highest filled and the lowest empty state are means over any states that are degenerate with them. Those within 0.3 eV can differ, since a flatter band nearby can outweigh that state.", "The rest of the states lies in shells that aren't named, such as most elements' outer s, or in no orbital, as between the atoms. Most metals' empty p shells aren't projected on, so their neighbours' counts and shares take in part of that weight.", "The empty d shell of Ca is projected on for the shares, and not for the counts.", "The d shell of Ca is wide enough to take in part of the neighbours' states, so its weight in the filled states can be too high.", "The remaining notes are on the crystal's structure and ground state.", "The gap in r²SCAN is typically 20 to 30% too narrow, by our tests."], "structure": {"cell": {"a": 6.239, "b": 6.736, "c": 14.58}, "sites": [["Ca", "4c", 0.054, 0.25, 0.1484], ["Zr", "4c", 0.1765, 0.25, 0.6089], ["P", "4c", 0.0435, 0.25, 0.3837], ["P", "4c", 0.1328, 0.25, 0.8528], ["O", "4c", 0.1724, 0.25, 0.7494], ["O", "4c", 0.1835, 0.25, 0.2979], ["O", "4c", 0.1991, 0.25, 0.4667], ["O", "4c", 0.3429, 0.25, 0.9045], ["O", "8d", 0.015, 0.5768, 0.1193], ["O", "8d", 0.1085, 0.5693, 0.6131]], "relaxed_in": "r²SCAN", "starting_structure": "a calculated one from the Materials Project"}, "values": {"filled_shells": {"Zr 4d": {"electrons_per_atom": 1.7, "centre_eV": -3.88, "lower_mark_eV": -7.0, "upper_mark_eV": -1.2}, "P 3p": {"electrons_per_atom": 1.0, "centre_eV": -4.96, "lower_mark_eV": -5.9, "upper_mark_eV": -2.7}, "O 2p": {"electrons_per_atom": 5.0, "centre_eV": -2.66, "lower_mark_eV": -6.0, "upper_mark_eV": -0.5}}, "shares_within_0.3_eV_of_the_valence_band_top_percent": {"O 2p": 98, "Ca 3d": 1, "the rest": 1}, "shares_within_0.3_eV_of_the_conduction_band_bottom_percent": {"Zr 4d": 80, "O 2p": 12, "P 3p": 3, "Ca 3d": 1, "the rest": 4}, "shares_of_the_highest_filled_state_percent": {"O 2p": 97, "Ca 3d": 1, "the rest": 1}, "shares_of_the_lowest_empty_state_percent": {"Zr 4d": 80, "O 2p": 9, "P 3p": 6, "the rest": 5}}, "ground_state": {"method": "r²SCAN", "program": "our DFT code", "energy_above_hull_meV_per_atom": 0, "magnetic_order": "none"}, "run_times": {"this_property": ["Our DFT code, r²SCAN single point with density of states, 2 runs (48 atoms, 48 k-points, 324-point k-mesh for the density of states): 91 to 95 s each on 16 vCPUs (AMD EPYC).", "Of these, the runs added for the analysis of the shells (methods run: r²SCAN) used 25 vCPU-minutes.", "Of these, the runs added for the analysis of the band edges (methods run: r²SCAN) used 24 vCPU-minutes.", "A calculation may also rest on runs that weren't added for it."]}}